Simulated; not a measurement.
{"formula": "Fr2CaH4", "space_group": "I4/mmm", "property": "lattice thermal conductivity", "of": {"temperature_K": 600}, "method": {"name": "the phonons' Boltzmann equation with three-phonon, four-phonon and isotope scattering, and wave-like tunnelling between branches, on forces from r²SCAN", "program": "The DFT code, phono3py 4.13 and FourPhonon 1.3, with our own scripts for the force constants", "known_error": "In our tests near 300 K, some in PBEsol, crystals that were too anharmonic for this method or had imaginary modes came out at 0.3 to 4 times the measured value."}, "notes": ["The crystal is taken as perfectly ordered, and any mixing of its elements on one kind of site, as in a solid solution, would usually lower the conductivity, and greatly if their masses differ widely.", "Fr is taken as one isotope, and the defects that radioactive decay leaves in a real crystal, which lower its conductivity, are left out.", "Wavevectors q are in the reciprocal axes of the conventional cell.", "The vibrations are calculated without spin–orbit coupling, which can shift them with such heavy atoms.", "The remaining notes are on the crystal's structure and ground state.", "Nearly all the compounds of Fr from which the hull is built are copies of like elements' compounds, so a missing competing phase is likelier than usual.", "The gap in r²SCAN is typically 20 to 30% too narrow, by our tests."], "caution": "Some of these results are doubtful; see the notes after them.", "structure": {"cell": {"a": 4.63, "c": 15.835}, "sites": [["Fr", "4e", 0, 0, 0.3508], ["Ca", "2a", 0, 0, 0], ["H", "4c", 0, 0.5, 0], ["H", "4e", 0, 0, 0.1448]], "relaxed_in": "r²SCAN", "starting_structure": "a guess, made by putting other elements into another crystal's structure, with its cell estimated from like compounds, by learned potentials and a fit to DFT's volumes"}, "values": {"conductivity_W_per_m_K": null}, "ground_state": {"method": "r²SCAN", "program": "dft", "energy_above_hull_meV_per_atom": 0, "magnetic_order": "none"}, "notes_on_the_results": {"notes": ["The conductivity isn't settled, since in displacements as large as thermal motion's at 600 K the cubic forces are 35.0% of the harmonic ones, and we trust force constants of the lattice at rest only up to 30%. The fitted force constants give no imaginary phonon.", "Its phonons' widths are on average 20.4% of their frequencies, counting none as over 100%, where we trust this perturbation theory only up to 8%. The solution itself came to 1.15 W/(m K), as a mean over directions. That and the figures below may be far off, and count as no values. In our tests, crystals that were too anharmonic mostly came out at 0.4 to 0.9 times their measured conductivities, but CuI at 4 times. The force constants were fitted to the forces in 98 randomly displaced supercells, with Born charges found by perturbation theory with r²SCAN.", "By direction, the solution came to 1.37 W/(m K) in the plane of a and b, and 0.72 along c.", "The heat capacity is 1.51 MJ/(m³ K). In displacements as large as classical thermal motion's, the cubic forces are 35% of the harmonic ones. The strongest bonds set that figure, which says little of a loosely held atom. Over all the modes, most of which carry little heat, the phonons' widths are on average 20.4% of their frequencies. Four-phonon collisions make 20% of the scattering of those that carry the heat.", "Half of the heat is carried by phonons below 30 cm⁻¹, and nine tenths below 178, in a spectrum that reaches 1186 and whose widest gap runs from 188 to 386. Half is carried by free paths of over 10 nm, in modes that hold 2.4% of the heat capacity. Half is carried by phonons that are faster than 1.4 km/s, and half by those that live longer than 9.1 ps. These medians follow whichever modes still carry the heat, so more scattering can raise them.", "By frequency, in steps of 100 cm⁻¹ from zero, the shares of the heat are 69, 22, 0, 0, 2, 3 and 4%, with 1% above 700. By branch, counted from the lowest at each wavevector, the first 6 carry 27, 19, 17, 2, 3 and 1%, and the other 15 together 31%.", "These are the 8 modes with the largest shares of the heat on this mesh of 1,690 wavevectors, each with its number of equivalent wavevectors, its frequency, speed and lifetime, and their joint share: branch 3 at q = (1/13, 0, 1/5), ×8, 16 cm⁻¹, 2.3 km/s, 27 ps, 3.0%; branch 3 at q = (1/13, 0, 0), ×4, 15 cm⁻¹, 2.5 km/s, 25 ps, 2.1%; branch 3 at q = (1/13, 1/13, 1/5), ×8, 22 cm⁻¹, 2.3 km/s, 15 ps, 1.5%; branch 1 at q = (1/13, 0, 0), ×4, 7 cm⁻¹, 1.3 km/s, 61 ps, 1.3%; branch 3 at q = (1/13, 0, 2/5), ×8, 22 cm⁻¹, 1.9 km/s, 20 ps, 1.2%; branch 1 at q = (2/13, 1/13, 0), ×8, 16 cm⁻¹, 1.4 km/s, 38 ps, 1.2%; branch 1 at q = (2/13, 1/13, 1/5), ×16, 18 cm⁻¹, 1.4 km/s, 20 ps, 1.1%; branch 2 at q = (1/13, 0, 1/5), ×8, 11 cm⁻¹, 1.6 km/s, 20 ps, 1.1%. The modes nearest Γ also stand for the longer waves that the mesh misses, so their shares, and those of the lowest frequencies, depend on the mesh. The four-phonon rates are sampled at random, so the lifetime and share of a mode that is scattered mostly that way can be far off.", "It would be 23% higher without four-phonon scattering, 1% higher with one isotope of each element, and 2% lower by relaxation times, which treat every collision as resisting the flow. Tunnelling between modes gives 24% of it, or 0.27 W/(m K), which is left out of the shares of the heat above. Our own correction for the longest sound waves, which phono3py's mesh samples poorly, gives 5% of the conductivity. In grains of 100 nm, whose walls scatter every phonon, it is 1.02 W/(m K), or 89% as much. That includes 0.27 W/(m K) of tunnelling, which was calculated again with the walls' scattering added to the modes' widths. Of the heat in those grains, tunnelling aside, half is carried below 33 cm⁻¹ and nine tenths below 462, and the lowest three branches carry 57%. With tunnelling, the conductivity within such a grain is 1.22 W/(m K) along a, 1.22 along b and 0.62 along c. Tunnelling isn't calculated again for the mean values without four-phonon scattering and with one isotope of each element, but is held at 0.27 W/(m K).", "By the fitted force constants, the lowest optical mode at Γ is 39 cm⁻¹, moving the atoms mostly perpendicular to c, with 100% of its kinetic energy on Fr; and the lowest mode of the waves that double the cell, at the zone-boundary point q = (0, 0, 1), is 18 cm⁻¹, moving the atoms mostly perpendicular to c, with 91% of its kinetic energy on Fr. Under 40 cm⁻¹ the fit can be off by tens of cm⁻¹, and can hide a weak instability. A mode can be low because its atoms are heavy, so these shares needn't show which atom is held most loosely.", "At 600 K its phonons are strongly damped. Heat then also shifts their frequencies, which is left out, and can change the value by a third or more. Hydrogen's zero-point motion is large, and its effect on the force constants is left out. In our test, r²SCAN gave LiH 1.5 times its measured conductivity, and NaH 3 times a pressed pellet's.", "A separate calculation of its harmonic spectrum, by frozen waves, found no imaginary mode at its own wavevectors."]}, "run_times": {"this_property": ["Drawing of randomly displaced supercells: 1 s on 4 vCPUs (AMD EPYC).", "r²SCAN single point, 94 runs: from 19 s (21 atoms, 12 k-points) to 78 s (35 atoms, 8 k-points) on 4 vCPUs (Intel Xeon), summing to 66 min.", "r²SCAN single point, 8 runs: from 11 s (21 atoms, 36 k-points) to 46 s (35 atoms, 3×3×3 k-mesh) on 16 vCPUs (Intel Xeon), summing to 3.2 min.", "r²SCAN DFPT permittivity and Born charges with their ground state (7 atoms, 75 k-points, 144-point k-mesh for the field's response in a reduced basis, 480-point k-mesh for the sum of the electric susceptibility): 4.7 min on 4 vCPUs (Intel Xeon).", "phono3py and FourPhonon, phonon Boltzmann transport with three-phonon scattering and randomly sampled four-phonon processes, after a fit of force constants to given forces (7 atoms, 1,690 three-phonon q-points): 5.0 min on 16 vCPUs (AMD EPYC).", "Together these used 6.9 vCPU-hours."]}}